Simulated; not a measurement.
{"formula": "BaSrZn2Ga2", "space_group": "P-3m1", "property": "orbital make-up of the electronic states", "method": {"name": "r²SCAN, with Löwdin's projections of the states", "program": "our DFT code", "known_error": "In our tests on 61 crystals, our DFT code and VASP agreed within 0.05 eV on a centre and 1 point on a share nine times in ten, but another choice of orbitals often changes a share by 10 to 60% of itself, and typically moves a centre by 0.1 eV, or by 0.3 for an early metal's d and 0.7 for a metal's p."}, "notes": ["Our DFT code projects the states on free atoms' orbitals, made orthogonal by Löwdin's method, and our own script averages over energy, so counts and shares are approximate.", "A shell's centre is the mean energy of the middle 80% of its filled states, over all its element's atoms, and its marks are the means around their 10% and 90% points. Its count includes its share of the bonds, so a formally empty shell has one too.", "In our tests against measurement (in arXiv:1505.05245 and arXiv:2007.11150), r²SCAN put the d states of Zn and Cd 1.6 to 3.2 eV too high.", "Energies are from the Fermi level, and states are counted down to −17 eV. A shell may have gaps between its marks, so its centre is a mean and needn't be a level. Weight in a distant band can pull a mark far out, and the centre too.", "Densities of states are of both spins, and are converged to about 5%, except beside narrow peaks and in dips. Those at the Fermi level are averaged over about 0.1 eV, so beside a steep edge they take in its tail.", "The rest of the states lies in shells that aren't named, such as most elements' outer s, or in no orbital, as between the atoms. Most metals' empty p shells aren't projected on, so their neighbours' counts and shares take in part of that weight.", "The empty d shells of Ba and Sr are projected on for the shares, and not for the counts.", "The d shells of Ba and Sr are wide enough to take in part of the neighbours' states, so their weight at the Fermi level can be too high.", "These states are calculated without spin–orbit coupling, which would split Ba 5p."], "caution": "The crystal's structure or ground state is in some doubt; see the notes after the results.", "values": {"filled_shells": {"Ba 5p": {"electrons_per_atom": 6.0, "centre_eV": -13.69, "lower_mark_eV": -13.9, "upper_mark_eV": -13.5}, "Zn 3d": {"electrons_per_atom": 10.0, "centre_eV": -7.23, "lower_mark_eV": -7.5, "upper_mark_eV": -7.1}, "Ga 4s": {"electrons_per_atom": 1.6, "centre_eV": -5.87, "lower_mark_eV": -7.7, "upper_mark_eV": -2.5}, "Ga 4p": {"electrons_per_atom": 3.3, "centre_eV": -1.43, "lower_mark_eV": -4.6, "upper_mark_eV": -0.2}}, "states_at_the_fermi_level_per_eV_per_atom": 0.48, "mean_states_per_eV_per_atom_in_ranges_from_the_fermi_level": {"−1.5 to 0 eV": 0.63, "−0.3 to 0 eV": 0.71, "0 to 0.3 eV": 0.4, "0 to 1.5 eV": 0.51}, "shares_at_the_fermi_level_percent": {"Ga 4p": 59, "Ba 5d": 14, "Sr 4d": 12, "Ga 4s": 1, "Zn 3d": 1, "the rest": 12}, "states_at_the_fermi_level_per_eV_per_atom_of_its_element": {"Ba 5d": 0.4, "Sr 4d": 0.35, "Zn 3d": 0.011, "Ga 4s": 0.017, "Ga 4p": 0.85}}, "structure": {"cell": {"a": 4.512, "c": 9.102}, "sites": [["Ba", "1a", 0, 0, 0], ["Sr", "1b", 0, 0, 0.5], ["Zn", "2d", "1/3", "2/3", 0.2703], ["Ga", "2d", "1/3", "2/3", 0.7351]], "relaxed_in": "r²SCAN", "starting_structure": "a calculated one from the Alexandria database"}, "ground_state": {"method": "r²SCAN", "program": "our DFT code", "energy_above_hull_meV_per_atom": 29, "magnetic_order": "antiferromagnetic"}, "notes_on_the_results": {"notes": ["Within 1.5 eV of the Fermi level the density of states, per eV and atom and averaged over about 0.1 eV, is highest (0.87) at −0.45 eV. It stays above half of that from −1.38 to +0.03 eV. Within 1.5 eV of the Fermi level it is lowest (0.34) at the lower end of that range.", "The remaining notes are on the crystal's structure and ground state.", "Only some starts reach its moments, and DFT often gives such a metal moments that the real one lacks, so this one's may not be real."]}, "run_times": {"this_property": ["Our DFT code, r²SCAN single point with density of states, 2 runs (12 atoms, 243 k-points, 1,156-point k-mesh for the density of states, spin-polarised): 69 to 79 s each on 16 vCPUs (AMD EPYC).", "Of these, the runs added for the analysis of the shells (methods run: r²SCAN) used 18 vCPU-minutes.", "Of these, the runs added for the analysis of the Fermi level (methods run: r²SCAN) used 21 vCPU-minutes.", "A calculation may also rest on runs that weren't added for it."]}}